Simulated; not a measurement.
{"formula": "Ru7IrO16", "space_group": "Immm", "property": "pair of antisites", "of": {"defect": "Ir and Ru on each other's sites", "charge": 0}, "method": {"name": "r²SCAN supercell, relaxed in a fixed cell", "program": "dft", "known_error": "It wasn't checked against measurement; in seven tests a larger cell changed it by up to 0.34 eV, and may change it by more where the two atoms aren't neighbours or leave their sites."}, "notes": ["Those differ slightly, which adds to the error of any difference between the runs, and can by itself fail a check.", "Two nearby atoms of unlike elements, from among Ir and Ru, were exchanged in a ferrimagnetic supercell of 96 atoms that repeats every 9.0 Å, and all atoms were relaxed in the fixed cell.", "An element's sites are numbered in the order in which the structure lists them.", "The values leave out spin–orbit coupling.", "The remaining notes are on the crystal's structure and ground state.", "Without a U, r²SCAN can turn an insulating oxide or halide with moments into a metal.", "The magnetic orders were compared without spin–orbit coupling, which is strong on Ru, and can change which is lowest.", "r²SCAN can give a metal moments that are too large, or that the real one lacks, and can choose the wrong order."], "structure": {"cell": {"a": 6.351, "b": 6.353, "c": 12.48}, "sites": [["Ru", "2a", 0, 0, 0], ["Ru", "4i", 0, 0, 0.2495], ["Ru", "4j", 0.5, 0, 0.1246], ["Ru", "4j", 0.5, 0, 0.3746], ["Ir", "2c", 0.5, 0.5, 0], ["O", "4e", 0.3042, 0, 0], ["O", "4f", 0.1944, 0.5, 0], ["O", "8l", 0, 0.1956, 0.1251], ["O", "8l", 0, 0.1943, 0.3746], ["O", "8m", 0.3055, 0, 0.2497]], "relaxed_in": "r²SCAN", "starting_structure": "an ordered model of a disordered alloy, made by putting other elements into a structure from the Materials Project or the Crystallography Open Database and relaxing it with the learned potential PET-OMat"}, "values": {"energy_to_exchange_two_nearby_atoms_eV": -0.01}, "ground_state": {"method": "r²SCAN", "program": "dft", "energy_above_hull_meV_per_atom": 0, "magnetic_order": "ferrimagnetic"}, "notes_on_the_results": {"notes": ["The cheapest pair is Ir–Ru2 (3.13 Å), whose exchange takes −0.01 eV. Since that is below zero, the crystal is lower with some atoms exchanged than in this order.", "The mean distance to the atoms that were nearest to each site goes from 1.98 to 1.97 Å with Ru on Ir's site (6 O) and from 1.97 to 1.98 Å with Ir on Ru2's site (6 O).", "The exchanged atoms' moments: Ru −0.7 μB, against −0.7 on its own site. Each is counted in a sphere whose size follows the atom's shortest bond, so part of a change can come from that.", "A learned potential (PET-OMat) gave DFT its first guesses, and found no other low minimum by pushing the atoms around this pair, leaving aside any in which it goes back. Also relaxed: Ir–Ru1 (4.49 Å), 0.01 eV higher; Ir–Ru3 (3.54 Å), 0.03 eV higher; Ir–Ru4 (3.54 Å), 0.03 eV higher."]}, "run_times": {"this_property": ["The learned potential PET-OMat, relaxations of a supercell with an antisite pair (96 atoms, 4 defect positions): 56 s on 16 vCPUs (AMD EPYC).", "r²SCAN relaxation in a fixed cell, 3 runs (96 atoms, 3×3×3 k-mesh, spin-polarised, 4 steps): 3.2 to 3.9 min each on 16 vCPUs (AMD EPYC), summing to 10 min.", "r²SCAN single point, 4 runs (96 atoms, 3×3×3 k-mesh, spin-polarised): 6.9 to 18 min each on 16 vCPUs (AMD EPYC), summing to 49 min.", "r²SCAN single point, 10 runs (96 atoms, spin-polarised): from 88 s (3×3×3 k-mesh) to 12 min (150 k-points) on 16 vCPUs (AMD EPYC), summing to 42 min.", "r²SCAN single point, 2 runs (24 atoms, spin-polarised): 22 s (108 k-points) and 73 s (600 k-points) on 4 vCPUs (AMD EPYC).", "r²SCAN single point, 2 runs (96 atoms, 150 k-points, spin-polarised): 8.2 to 9.3 min each on 32 vCPUs (AMD EPYC).", "r²SCAN relaxation in a fixed cell, 2 runs (96 atoms, 3×3×3 k-mesh, spin-polarised, 4 steps): 32 to 39 min each on 16 vCPUs (AMD EPYC).", "Together these used 56 vCPU-hours.", "Its runs, timed or not, include those on the perfect crystal."]}}